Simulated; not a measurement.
{"formula": "C6H20CuN10", "space_group": "P-1", "property": "orbital make-up of the electronic states", "method": {"name": "r²SCAN+rVV10, with Löwdin's projections of the states", "program": "our DFT code", "known_error": "In our tests on 61 crystals, our DFT code and VASP agreed within 0.05 eV on a centre and 1 point on a share nine times in ten, but another choice of orbitals often changes a share by 10 to 60% of itself, and typically moves a centre by 0.1 eV, or by 0.3 for an early metal's d and 0.7 for a metal's p."}, "notes": ["Our DFT code projects the states on free atoms' orbitals, made orthogonal by Löwdin's method, and our own script averages over energy, so counts and shares are approximate.", "A shell's centre is the mean energy of the middle 80% of its filled states, over all its element's atoms, and its marks are the means around their 10% and 90% points. Its count includes its share of the bonds, so a formally empty shell has one too.", "What a shell has below the lowest energy that is counted, as in the 2s bands of N, O and F, is left out, so its count can be short.", "Energies are from the valence-band top, and states are counted down to −12 eV. A shell may have gaps between its marks, so its centre is a mean and needn't be a level. Weight in a distant band can pull a mark far out, and the centre too.", "The shares of the highest filled and the lowest empty state are means over any states that are degenerate with them. Those within 0.3 eV can differ, since a flatter band nearby can outweigh that state.", "The rest of the states lies in shells that aren't named, such as most elements' outer s, or in no orbital, as between the atoms. Most metals' empty p shells aren't projected on, so their neighbours' counts and shares take in part of that weight.", "The remaining notes are on the crystal's structure and ground state.", "r²SCAN makes azides too stable beside N₂. So an azide can seem stable though the real one would release energy by giving off N₂.", "Without a U, the gap in r²SCAN+rVV10 of a compound with moments on an open d shell can be several times too narrow.", "r²SCAN+rVV10 can choose the wrong magnetic order, or give one to a crystal that really has none."], "caution": "The crystal's structure or ground state is in some doubt; see the notes after the results.", "structure": {"cell": {"a": 6.493, "b": 6.62, "c": 8.162, "alpha": 92.05, "beta": 98.93, "gamma": 120.07}, "sites": [["Cu", "1a", 0, 0, 0], ["C", "2i", 0.0399, 0.7421, 0.702], ["C", "2i", 0.2021, 0.3048, 0.3961], ["C", "2i", 0.2675, 0.1214, 0.3538], ["N", "2i", 0.0457, 0.752, 0.884], ["N", "2i", 0.2697, 0.3399, 0.8401], ["N", "2i", 0.3045, 0.1148, 0.1799], ["N", "2i", 0.4175, 0.7445, 0.1512], ["N", "2i", 0.426, 0.298, 0.8447], ["H", "2i", 0.0713, 0.6018, 0.6611], ["H", "2i", 0.0966, 0.4044, 0.096], ["H", "2i", 0.1227, 0.9453, 0.3663], ["H", "2i", 0.1985, 0.7575, 0.9457], ["H", "2i", 0.1892, 0.9086, 0.6787], ["H", "2i", 0.1988, 0.3161, 0.5296], ["H", "2i", 0.3452, 0.4779, 0.3761], ["H", "2i", 0.3695, 0.0039, 0.1655], ["H", "2i", 0.4329, 0.1591, 0.4412], ["H", "2i", 0.4376, 0.2782, 0.1628]], "relaxed_in": "r²SCAN+rVV10", "starting_structure": "a measured one from the Crystallography Open Database"}, "values": {"filled_shells": {"Cu 3d": {"electrons_per_atom": 9.3, "centre_eV": -2.36, "lower_mark_eV": -4.5, "upper_mark_eV": -1.1}, "C 2p": {"electrons_per_atom": 2.9, "centre_eV": -5.86, "lower_mark_eV": -8.9, "upper_mark_eV": -3.5}, "N 2p": {"electrons_per_atom": 3.5, "centre_eV": -5.32, "lower_mark_eV": -8.5, "upper_mark_eV": -0.9}, "H 1s": {"electrons_per_atom": 0.6, "centre_eV": -6.25, "lower_mark_eV": -9.9, "upper_mark_eV": -3.3}}, "shares_within_0.3_eV_of_the_valence_band_top_percent": {"N 2p": 54, "Cu 3d": 29, "H 1s": 6, "C 2p": 3, "the rest": 9}, "shares_within_0.3_eV_of_the_conduction_band_bottom_percent": {"Cu 3d": 54, "N 2p": 32, "H 1s": 4, "C 2p": 1, "the rest": 9}, "shares_of_the_highest_filled_state_percent": {"N 2p": 56, "Cu 3d": 28, "H 1s": 6, "C 2p": 3, "the rest": 8}, "shares_of_the_lowest_empty_state_percent": {"Cu 3d": 55, "N 2p": 31, "H 1s": 4, "C 2p": 1, "the rest": 9}, "other_spins_edge_below_the_valence_band_top_eV": 0.35, "other_spins_edge_above_the_conduction_band_bottom_eV": 2.5, "top_and_bottom_have_opposite_spins": true}, "ground_state": {"method": "r²SCAN+rVV10", "program": "our DFT code", "energy_above_hull_meV_per_atom": 189, "magnetic_order": "ferromagnetic", "kind_of_order_is_decided_in_this_method": false}, "notes_on_the_results": {"notes": ["The remaining notes are on the crystal's structure and ground state.", "Its volume ends 7% smaller than in the measured structure from which it began. The calculation leaves out thermal and zero-point expansion.", "The magnetic order is undecided, since the lowest states are too close to rank with confidence."]}, "run_times": {"this_property": ["Our DFT code, r²SCAN+rVV10 single point with density of states (37 atoms, 100 k-points, 700-point k-mesh for the density of states, spin-polarised): 1.8 min on 16 vCPUs (AMD EPYC)."]}}